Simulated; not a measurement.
{"formula": "Ba5Ru2O10", "space_group": "C222_1", "property": "band gap and magnetic moments under pressure", "method": {"name": "r²SCAN, from cells of slightly less and more volume with the shape and atoms relaxed, at 0 K", "program": "dft", "known_error": "In our tests of r²SCAN on nine mostly stiff crystals without moments, the gap's dE/d ln V was on average 1.0 eV from the measured one and its dE/dP 7 meV per GPa, though a soft crystal's error per GPa can be many times that, and those tests say nothing of a magnet's slopes."}, "notes": ["The remaining notes are on the crystal's structure and ground state.", "r²SCAN can choose the wrong magnetic order, or give one to a crystal that really has none."], "caution": "Some of these results are doubtful; see the notes after them.", "structure": {"cell": {"a": 5.976, "b": 10.368, "c": 17.887}, "sites": [["Ba", "4b", 0, 0.1651, 0.25], ["Ba", "8c", 0.0038, 0.4985, 0.1346], ["Ba", "8c", 0.0288, 0.1625, 0.4851], ["Ru", "8c", 0.0028, 0.168, 0.8262], ["O", "4a", 0.6194, 0, 0], ["O", "4b", 0, 0.6843, 0.25], ["O", "8c", 0.0171, 0.0131, 0.8817], ["O", "8c", 0.2216, 0.095, 0.748], ["O", "8c", 0.2242, 0.2465, 0.6156], ["O", "8c", 0.2386, 0.2429, 0.8817]], "relaxed_in": "r²SCAN", "starting_structure": "a guess, made by putting other elements into another crystal's structure, and relaxing or resizing it with learned potentials"}, "values": {"gap_slope_with_pressure_meV_per_GPa": -11.5, "gap_slope_with_log_volume_eV": 0.94, "least_direct_gap_slope_with_log_volume_eV": 0.88, "log_moment_slope_with_log_volume": 0.19, "hydrostatic_bulk_modulus_GPa": 81.7}, "ground_state": {"method": "r²SCAN", "program": "dft", "energy_above_hull_meV_per_atom": 0, "band_gap_eV": 1.39, "magnetic_order": "antiferromagnetic"}, "notes_on_the_results": {"notes": ["With 2% less and more volume (steps of 0.02 in ln V), and the shape and atoms relaxed, in the same magnetic order, the pressure changes by +1.71 and −1.56 GPa, which is a bulk modulus of 81.7 GPa. Each 1% of volume changes a by 0.41%, b by 0.46% and c by 0.14%.", "The r²SCAN gap changes by −19 meV when squeezed and by +18 meV when stretched, so dE/d ln V is 0.94 eV and dE/dP is −11.5 meV per GPa.", "The least direct gap changes by −18 meV when squeezed and by +17 meV when stretched, so its dE/d ln V is 0.88 eV and its dE/dP is −10.8 meV per GPa.", "The integral of the spin density's size, which is 0.34 μB per atom, changes by −0.40% when squeezed and by +0.37% when stretched, so d ln m/d ln V is 0.19.", "A slope of under 1 eV in the volume is within the method's error, so even its sign is unsure.", "The remaining notes are on the crystal's structure and ground state.", "The crystal's relaxation began in space group Cmc2_1 with 34 atoms in the primitive cell, and didn't keep that symmetry.", "Without a U, the gap in r²SCAN of a compound with moments on an open d shell can be several times too narrow.", "The ground state leaves out spin–orbit coupling, which is strong on Ru, and can change or remove the moments, and with them the order and any gap."]}, "run_times": {"this_property": ["r²SCAN relaxation in a fixed cell, 7 runs (68 atoms, 40 k-points, spin-polarised): from 2.7 min (2 steps) to 6.0 min (5 steps) on 16 vCPUs (AMD EPYC), summing to 30 min.", "r²SCAN single point with band energies, 3 runs (68 atoms, 40 k-points, bands at 33 k-points, spin-polarised): 2.7 to 3.8 min each on 16 vCPUs (AMD EPYC), summing to 9.5 min.", "Together these used 11 vCPU-hours."]}}